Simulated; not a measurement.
{"formula": "Sc6WO12", "space_group": "R-3", "property": "point defect", "of": {"defect": "N on O's site", "site": ["O", "18f", 0.0243, 0.1848, 0.8796]}, "method": {"name": "r²SCAN supercell at one k-point, searched from several starting structures in PBEsol, corrected for its size, and set against HSE06's band edges", "program": "VASP 6.6.1, with our DFT code for the band edges and the permittivity, and pydefect 0.10.1 for the correction", "known_error": "Twenty-four acceptors' levels were 0.26 eV from measured ones on average, and mostly too deep; formation energies were 0.5 eV off for Schottky and Frenkel pairs, nearly all in halides, and a like calculation of neutral oxygen vacancies was 0.8 eV off."}, "notes": ["No charge more positive than +3 was calculated, though it may reach one, so a level may be missing, and the formation energy too high. Only the nearest neighbours are listed, so longer bonds may be left out. In such a compound of W, HSE06's gap may be too wide as well as too narrow, and the levels' depths err with it. The edges' error also passes into the formation energies of charged states, and of those with a shallow or localised carrier.", "The remaining notes are on the crystal's structure and ground state.", "In a wide-gap oxide of Ti, V, Nb, Ta, Mo or W, the gap in r²SCAN is typically 0 to 15% below the measured edge of absorption, by our tests."], "caution": "Some of these results are doubtful; see the notes after them.", "values": {"host_band_gap_eV": 4.66, "stable_charges": [3, -1], "further_charges_may_be_stable": true, "transition_levels": [{"charges": "+3/-1", "above_valence_band_eV": 1.67, "below_conduction_band_eV": 2.99}], "formation_energy_with_fermi_level_at_valence_band_top_eV": {"+3": -2.37, "+2": -0.39, "+1": 1.53, "0": 2.9, "-1": 4.29}, "formation_energy_with_fermi_level_in_mid_gap_eV": 1.96, "growth_for_these_energies": {"favours_the_defect": "most", "chemical_potentials_from_elements_at_0_K_eV": {"N": -1.03, "O": -3.26}, "in_equilibrium_with": ["N₂ gas at 1000 K and 1 bar", "elemental W", "solid Sc₂O₃ from the Materials Project"]}, "capture_of_a_carrier": {"charge_before": 0, "captures": "electron", "zero_phonon_line_eV": 3.27, "relaxation_energy_eV": 1.51, "mean_phonon_energy_meV": 59, "huang_rhys_factor": 25.6, "classical_barrier_to_nonradiative_capture_eV": 0.52, "emission_peak_if_radiative_eV": 1.77, "emission_width_at_300_K_eV": 0.78}}, "structure": {"cell": {"a": 9.242, "c": 8.728}, "sites": [["Sc", "18f", 0.0331, 0.2498, 0.639], ["W", "3a", 0, 0, 0], ["O", "18f", 0.0243, 0.1848, 0.8796], ["O", "18f", 0.0242, 0.2169, 0.3945]], "relaxed_in": "r²SCAN", "starting_structure": "a calculated one from the Materials Cloud three-dimensional crystals database, as copied in the data set Massive Atomic Diversity"}, "ground_state": {"method": "r²SCAN", "program": "our DFT code", "energy_above_hull_meV_per_atom": 0, "magnetic_order": "none"}, "notes_on_the_results": {"notes": ["Charges from +3 to −1 were calculated, in a supercell of 114 atoms whose images lie 11.1 Å apart. There, at one mean-value k-point, away from Γ, VASP relaxed 16 defect structures with PBEsol, and then, with r²SCAN, the best at each charge that the defect held. A relaxation stops, often at its first step in the second functional, once it is predicted to gain under 4 meV more in the first or 8 meV in the second, and that gain is counted. One that runs out of steps may have up to 50 meV left. The size correction (after Kumagai and Oba) uses a static permittivity of 23 to 34 by axis. Of two sites it is on the one that is lowest at a charge of −1, by 1.08 eV in PBEsol. Its other charges were started only there, and on another site its levels may differ.", "Aligned by the mean electrostatic potential, HSE06's valence-band top lies 0.67 eV below r²SCAN's, and its conduction-band bottom 0.47 eV above r²SCAN's, whose gap is 3.52 eV with the supercell's settings. These values leave out spin–orbit coupling, which narrows the ground state's gap by 0.07 eV. Unless it is said below, a deep level stays put while those edges move, so its depth changes by that edge's shift.", "The level (+3/−1) takes more than one electron at once (negative U), and there the charge +2 lies 0.31 eV higher, +1 lies 0.57 eV higher and 0 lies 0.28 eV higher.", "At a charge of −1, it has 1 W at 1.80 Å and 2 Sc at 2.19 to 2.26 Å, where O had 1 W at 1.92 Å and 2 Sc at 2.18 to 2.21 Å. At a charge of +3, it has 2 O at 1.45 to 1.50 Å and 1 Sc at 2.12 Å, where O had 1 W at 1.92 Å and 2 Sc at 2.18 to 2.21 Å (of which 1 Sc is now 3.24 Å away and 1 W is now 3.18 Å away), and lies 1.4 Å off the site.", "At a charge of +1 it or the atoms near it can rearrange, but the best such structure that was found misses being stable by 0.57 eV where it comes nearest: it has 1 O at 1.53 Å, 1 W at 1.96 Å and 2 Sc at 2.25 to 2.34 Å, where O had 1 W at 1.92 Å and 2 Sc at 2.18 to 2.21 Å, and one O atom has moved 1.0 Å towards the defect's site.", "At a charge of 0 the defect can capture an electron from the conduction-band bottom, which frees 3.27 eV. The atoms then move, by 3.5 amu^½ Å in mass-weighted distance, and give 1.51 eV to phonons, so the emission peaks at 1.77 eV. Of that relaxation, 0.32 eV is the correction for the cell's size, mostly for the ions' polarisation beyond it. The motion and its forces are only those within the cell. By the forces that set off that motion, the phonons' mean energy is 59 meV, and so the Huang–Rhys factor is 26. That makes the band 0.70 eV wide at half its height in the cold, and 0.78 eV at 300 K. The two states' parabolas cross 0.52 eV up, which is the classical barrier to capture without light. Any error in HSE06's gap passes into these energies. This capture is at the level (0/−1), 1.38 eV above the valence-band top and 3.27 eV below the conduction-band bottom. That isn't among the levels above, since the state at a charge of 0 misses being stable by 0.28 eV where it comes nearest. In that state, with one unpaired electron and 61% of the atoms' spin on one N, it has 1 W at 1.94 Å and 2 Sc at 2.20 to 2.29 Å, where O had 1 W at 1.92 Å and 2 Sc at 2.18 to 2.21 Å. Stiff modes rule the phonons' mean energy, so the Huang–Rhys factor is a lower bound. The electron is taken from its band's edge, though by this method it first traps itself in this crystal, by 0.81 eV, which would lower the zero-phonon line by as much. In our tests in GaN, this method's emission peaks were 0.15 to 0.9 eV too low.", "N₂ and O₂ are taken as no richer than at 1000 K and 1 bar, and all else is at 0 K. With the Fermi level less than 0.79 eV above the valence-band top, or less than 0.37 eV below the conduction-band bottom, its energy is below zero, so it would form until it had pushed the Fermi level back."]}, "run_times": {"this_property": ["Our DFT code, HSE06 single point with band energies (19 atoms, 3×3×3 k-mesh, bands at 6 k-points): 71 s on 16 vCPUs (AMD EPYC).", "Our DFT code, r²SCAN single point with band energies (19 atoms, 100 k-points, bands at 4 k-points): 12 s on 4 vCPUs (AMD EPYC).", "Our DFT code, r²SCAN DFPT Γ-point phonons, permittivity and Born charges with their ground state (19 atoms, 54 k-points, further k-points of its own for the field's response): 31 s on 16 vCPUs (AMD EPYC).", "pydefect, finite-size charge corrections, 28 runs: 2 to 6 s each on 4 vCPUs, summing to 87 s.", "Its runs, timed or not, include those on the perfect crystal, and any on an element, but not those behind its hull of competing phases."]}}